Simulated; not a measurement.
{"formula": "Bi2GaS4Cl", "space_group": "C2/m", "property": "relaxed structure and formation energy", "method": {"name": "r²SCAN+rVV10", "program": "dft", "known_error": "On layered crystals in our tests, it missed measured formation enthalpies by 0.08 eV per atom and volumes by 1.9% on average. Its competing phases and elements may have used any of our builds. Put on one zero, their energies agreed within 0.13 meV per atom in nine of ten, but about one magnetic run in fifty ended in another state."}, "notes": ["A learned potential took the relaxation's first steps, and DFT finished it. No distortion of lower symmetry was looked for, except any that an order of spins or orbitals brings, so the crystal may be unstable against one.", "The values with spin–orbit coupling rest on a further run, with no atom moved. All the others leave it out. In our tests on four compounds of Pb, formation energies lay 0.12 eV per atom below measured enthalpies on average without the coupling, and 0.03 below with it.", "The hull is built from a list of measured and predicted phases of these elements, in the same method. Most of those were relaxed by a learned potential and then loosely by DFT, which in a few left the potential's cell as it was.", "Without spin–orbit coupling, which lowers free atoms of Tl, Pb, Bi and Po, the cohesive energy is too high.", "A label such as S1 counts that element's sites, in the structure's order.", "Our list of phases has no other structure of this formula, so none was compared.", "Without spin–orbit coupling, the gap in r²SCAN+rVV10 of a compound of Pb, Bi or Po can be far wider than the real one, as it is in PbTe and Bi₂Te₃.", "With spin–orbit coupling a gap in r²SCAN+rVV10 is usually too narrow, so it needn't be nearer the real one than the gap without."], "structure": {"cell": {"a": 12.059, "b": 3.823, "c": 8.806, "beta": 117.21}, "sites": [["Bi", "4i", 0.2019, 0, 0.7414], ["Ga", "2a", 0, 0, 0], ["S", "4i", 0.1558, 0, 0.293], ["S", "4i", 0.3855, 0, 0.0593], ["Cl", "2d", 0, 0.5, 0.5]], "relaxed_in": "r²SCAN+rVV10", "before_relaxation": {"source": "a calculated one from the Open Quantum Materials Database", "space_group": "C2/m", "cell": {"a": 12.251, "b": 3.863, "c": 9.09, "beta": 118.34}, "sites": [["Bi", "4i", 0.1996, 0, 0.7487], ["Ga", "2a", 0, 0, 0], ["S", "4i", 0.1597, 0, 0.2861], ["S", "4i", 0.387, 0, 0.0612], ["Cl", "2d", 0, 0.5, 0.5]]}}, "values": {"formation_energy_eV_per_atom": -0.672, "energy_above_hull_meV_per_atom": 36, "cohesive_energy_eV_per_atom": 3.39, "band_gap_eV": 1.71, "gap_is_direct": false, "least_direct_gap_eV": 1.74, "density_g_per_cm3": 5.99, "volume_Å3_per_atom": 22.56, "magnetic_order": "none", "formation_energy_with_spin_orbit_eV_per_atom": -0.593, "band_gap_with_spin_orbit_eV": 1.55, "least_direct_gap_with_spin_orbit_eV": 1.59, "dimensions_of_bonding": 2, "is_polar": false, "nearest_neighbours_Å": {"Ga–S": 2.4, "Bi–S": 2.66, "Bi–Cl": 3.06}, "neighbours": {"Bi": "5 S (1 at 2.66, 2 at 2.68 and 2 at 3.09 Å) and 2 Cl at 3.06 Å", "Ga": "6 S (2 at 2.40 and 4 at 2.55 Å) [GaS₆ octahedron, angles 83 to 97°]", "S1": "1 Ga at 2.40 Å and 2 Bi at 2.68 Å", "S2": "2 Ga at 2.55 Å and 3 Bi (1 at 2.66 and 2 at 3.09 Å)", "Cl": "4 Bi at 3.06 Å"}, "shortest_distances_of_other_pairs_Å": {"Bi–Ga": 3.78, "Bi–Bi": 3.82, "Ga–Ga": 3.82}, "lowest_mixture_of_other_formulas": [{"formula": "BiSCl", "space_group": "Pnma", "share_of_atoms": 0.375, "formation_energy_eV_per_atom": -0.831, "structure_is_from": "the Materials Project"}, {"formula": "Bi2S3", "space_group": "Pnma", "share_of_atoms": 0.312, "formation_energy_eV_per_atom": -0.454, "structure_is_from": "the Materials Project"}, {"formula": "Ga2S3", "space_group": "Cc", "share_of_atoms": 0.312, "formation_energy_eV_per_atom": -0.816, "structure_is_from": "the Materials Project"}], "energy_above_that_mixture_meV_per_atom": 36}, "notes_on_the_results": {"notes": ["Through its 5 S and 2 Cl, Bi shares faces with 2 Bi, edges with 3 Bi and 3 Ga, and corners with 2 Bi and 2 Ga. Through its 6 S, Ga shares edges with 6 Bi and 2 Ga, and corners with 4 Bi.", "The strongest bonds, judged by their lengths, form layers, and the shortest contact between those is Bi–S at 3.09 Å.", "The formation energy is relative to rhombohedral Bi, α-Ga, orthorhombic S₈ and Cl₂ molecules.", "No moments survive from a start with parallel spins.", "The band gap is indirect, from Γ to a point near k = (0.37, 0, −0.35). At their nearest, the two edges' k-points lie 0.26 Å⁻¹ apart. The least direct gap lies at a point near k = (0.37, 0, −0.35). Here k is in the reciprocal axes of the conventional cell."]}, "run_times": {"relaxation_and_ground_state": ["The learned potential PET-MAD, first guess at the structure, which DFT may not use (8 atoms): 20 s on 4 vCPUs (Intel Xeon).", "r²SCAN+rVV10 single point, 2 runs (8 atoms): 13 s (54 k-points, spin-polarised) and 13 s (36 k-points) on 4 vCPUs (Intel Xeon).", "r²SCAN+rVV10 relaxation (8 atoms, 54 k-points, 10 steps): 14 s on 4 vCPUs (Intel Xeon).", "r²SCAN+rVV10 relaxation (8 atoms, 240 k-points, 7 steps): 14 s on 16 vCPUs (Intel Xeon).", "r²SCAN+rVV10 single point with band energies (8 atoms, 54 k-points, bands at 106 k-points): 7 s on 16 vCPUs (Intel Xeon).", "r²SCAN+rVV10 single point with band energies, 2 runs (8 atoms, 54 k-points): 6 s (bands at 17 k-points) and 7 s (bands at 22 k-points) on 4 vCPUs (Intel Xeon).", "r²SCAN+rVV10+SOC single point with band energies, 2 runs (8 atoms, 36 k-points): 7 s (bands at 13 k-points) and 8 s (with a search for the band edges over many further k-points) on 16 vCPUs (Intel Xeon).", "Together these used 14 vCPU-minutes."]}}